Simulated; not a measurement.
{"formula": "Ti2PtCu", "space_group": "I4/mmm", "property": "plasma frequency and Fermi velocity", "method": {"name": "r²SCAN", "program": "The DFT code and BoltzTraP2 26.3.1", "known_error": "In our tests on 28 metals, its plasma frequencies missed the measured ones by 13% in the median and were mostly too high, most of all in the magnets Fe and FeSn, at 1.7 and 2.6 times the measured."}, "notes": ["BoltzTraP2 interpolated the bands from 405 irreducible k-points. The sums over the Fermi surface are at 300 K, without spin–orbit coupling. The plasma frequency is Drude's, unscreened. All electrons are taken to have one mean free path λ, which isn't calculated. Correlations that make electrons heavier are left out.", "These are the figures of the magnetic order that is given, and can change much with that order.", "The remaining notes are on the crystal's structure and ground state.", "r²SCAN can give a metal moments that are too large, or that the real one lacks, and can choose the wrong order."], "values": {"plasma_frequency_eV": 5.12, "rms_fermi_velocity_1e5_m_per_s": 4.11, "resistivity_times_mean_free_path_1e-16_ohm_m2": 8.19, "lowest_plasma_frequency_eV": 5.09, "highest_plasma_frequency_eV": 5.19, "resistivity_times_mean_free_path_along_best_axis_1e-16_ohm_m2": 7.81, "resistivity_times_mean_free_path_along_worst_axis_1e-16_ohm_m2": 9.09}, "structure": {"cell": {"a": 3.922, "c": 7.694}, "sites": [["Ti", "4d", 0, 0.5, 0.25], ["Pt", "2a", 0, 0, 0], ["Cu", "2b", 0, 0, 0.5]], "relaxed_in": "r²SCAN", "starting_structure": "a calculated one from the Alexandria database"}, "ground_state": {"method": "r²SCAN", "program": "dft", "energy_above_hull_meV_per_atom": 74, "magnetic_order": "antiferromagnetic"}, "notes_on_the_results": {"notes": ["The plasma frequency is 5.09 eV in the ab plane and 5.19 along c, with a root mean square of 5.12. On their own k-mesh, these sums have 0.88 states per eV and atom at the Fermi level.", "The resistivity times λ is 7.81 × 10⁻¹⁶ Ω m² in the ab plane and 9.09 along c, with a harmonic mean of 8.19."]}, "run_times": {"this_property": ["r²SCAN single point with band energies, 5 runs (8 atoms, 1,728 k-points, spin-polarised): from 19 s to 55 s (both of those: bands at 320 k-points) on 16 vCPUs, summing to 2.8 min.", "BoltzTraP2, band interpolation and Boltzmann transport, 3 runs (8 atoms, 14 bands): from 8 s (72 irreducible k-points) to 13 s (405 irreducible k-points) on 4 vCPUs (AMD EPYC), summing to 31 s.", "Together these used 47 vCPU-minutes."]}}